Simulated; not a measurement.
{"formula": "ScCuZn3", "space_group": "P2_1/m", "property": "relaxed structure and formation energy", "method": {"name": "r²SCAN", "program": "dft", "known_error": "On alloys and other crystals with few anions or none in our tests, it missed measured formation enthalpies by 0.05 eV per atom and volumes by 1.5% on average. Its competing phases and elements may have used any of our builds. Put on one zero, their energies agreed within 0.13 meV per atom in nine of ten, but about one magnetic run in fifty ended in another state."}, "notes": ["A learned potential took the relaxation's first steps, and DFT finished it. No distortion of lower symmetry was looked for, except any that an order of spins or orbitals brings, so the crystal may be unstable against one.", "The hull is built from a list of measured and predicted phases of these elements, in the same method. Most of those were relaxed by a learned potential and then loosely by DFT, which in a few left the potential's cell as it was.", "In our tests the cohesive energies of 22 transition metals missed by 0.4 eV per atom on average, and a compound carries its elements' errors in proportion.", "The states at the Fermi level are averaged over about 0.1 eV.", "A label such as Zn1 counts that element's sites, in the structure's order.", "The formation energy is relative to hcp Sc (ferromagnetic in r²SCAN, unlike the real metal; the moments lower that metal by about 40 meV per Sc atom), fcc Cu and hcp Zn.", "Our list of phases has no other structure of this formula, so none was compared."], "structure": {"cell": {"a": 5.005, "b": 5.102, "c": 6.526, "beta": 112}, "sites": [["Sc", "2e", 0.2124, 0.25, 0.1361], ["Cu", "2e", 0.624, 0.25, 0.9649], ["Zn", "2e", 0.681, 0.25, 0.6136], ["Zn", "4f", 0.21, 0.0041, 0.6871]], "relaxed_in": "r²SCAN", "before_relaxation": {"source": "a calculated one from the Alexandria database", "space_group": "P2_1/m", "cell": {"a": 5.014, "b": 5.201, "c": 6.612, "beta": 111.36}, "sites": [["Sc", "2e", 0.2147, 0.25, 0.1374], ["Cu", "2e", 0.6276, 0.25, 0.9634], ["Zn", "2e", 0.6798, 0.25, 0.6105], ["Zn", "4f", 0.2078, 0.0044, 0.6898]]}}, "values": {"formation_energy_eV_per_atom": -0.238, "energy_above_hull_meV_per_atom": 74, "cohesive_energy_eV_per_atom": 2.71, "band_gap_eV": 0.0, "states_at_fermi_level_per_eV_per_atom": 0.41, "unenhanced_sommerfeld_coefficient_mJ_per_K2_per_mol_of_atoms": 0.96, "density_g_per_cm3": 6.55, "volume_Å3_per_atom": 15.45, "magnetic_order": "none", "dimensions_of_bonding": 3, "is_polar": false, "nearest_neighbours_Å": {"Cu–Zn": 2.41, "Sc–Cu": 2.69}, "neighbours": {"Sc": "4 Cu (1 at 2.69, 1 at 2.73 and 2 at 2.83 Å), 9 Zn at 2.97 to 3.18 Å and 2 Sc at 3.37 Å", "Cu": "5 Zn (1 at 2.41, 2 at 2.47 and 2 at 2.52 Å), 4 Sc (1 at 2.69, 1 at 2.73 and 2 at 2.83 Å) and 2 Cu at 2.95 Å", "Zn1": "1 Cu at 2.41 Å, 6 Zn (2 at 2.58, 2 at 2.80 and 2 at 2.86 Å) and 3 Sc (2 at 2.97 and 1 at 3.12 Å)", "Zn2": "2 Cu at 2.47 and 2.52 Å, 6 Zn at 2.51 to 2.86 Å and 3 Sc (1 at 2.98, 1 at 3.05 and 1 at 3.18 Å)"}, "lowest_mixture_of_other_formulas": [{"formula": "Sc6Cu7Zn16", "space_group": "Fm-3m", "share_of_atoms": 0.674, "formation_energy_eV_per_atom": -0.318, "structure_is_by_analogy": true}, {"formula": "ScZn3", "space_group": "Pnma", "share_of_atoms": 0.205, "formation_energy_eV_per_atom": -0.359, "structure_is_by_analogy": true}, {"formula": "ScCu4Zn8", "space_group": "I4/mmm", "share_of_atoms": 0.121, "formation_energy_eV_per_atom": -0.201, "structure_is_from": "Alexandria"}], "energy_above_that_mixture_meV_per_atom": 74}, "notes_on_the_results": {"notes": ["No lower state came from starting with parallel or opposed spins."]}, "run_times": {"relaxation_and_ground_state": ["The learned potential PET-MAD, first guess at the structure, which DFT may not use (10 atoms): 10 s on 4 vCPUs (Intel Xeon).", "r²SCAN single point, 4 runs (10 atoms): from 11 s (216 k-points, light settings) to 14 s (240 k-points, light settings) on 4 vCPUs (AMD EPYC), summing to 51 s.", "r²SCAN single point, 9 runs: from 8 s (10 atoms, 216 k-points, spin-polarised, light settings) to 21 s (20 atoms, 120 k-points, spin-polarised, light settings) on 16 vCPUs (AMD EPYC), summing to 1.9 min.", "r²SCAN relaxation, 2 runs (10 atoms, 5 steps): 13 s (252 k-points) and 24 s (576 k-points) on 16 vCPUs (AMD EPYC).", "r²SCAN single point with band energies (10 atoms, 280 k-points, bands at 384 k-points): 13 s on 16 vCPUs (AMD EPYC).", "Together these used 47 vCPU-minutes."]}}